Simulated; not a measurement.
{"formula": "NaIO4", "space_group": "I4_1/a", "property": "lattice thermal conductivity", "of": {"temperature_K": 300}, "method": {"name": "the phonons' Boltzmann equation with three-phonon, four-phonon and isotope scattering, and wave-like tunnelling between branches, on forces from r²SCAN", "program": "The DFT code, phono3py 4.13 and FourPhonon 1.3, with our own scripts for the force constants", "known_error": "In our test of r²SCAN near 300 K on 7 crystals with such strongly damped phonons, it was typically a factor of 1.4 from the measured value, and mostly too low."}, "notes": ["The conductivity is a mean over directions, for the perfect lattice as it is at 0 K, whether or not that survives to this temperature.", "The force constants were fitted to the forces in 118 randomly displaced supercells, with Born charges found by perturbation theory with r²SCAN.", "The strongest bonds set the cubic forces' share, which says little of a loosely held atom.", "The carriers' medians are weighted by the heat that each mode carries, and that of the free path needn't be the product of the other two. These medians follow whichever modes still carry the heat, so more scattering can raise them.", "Branches are counted from the lowest at each wavevector.", "The phonons' mesh has 810 wavevectors, and a listed mode's share of the heat is that of all its equivalent wavevectors together. The modes nearest Γ also stand for the longer waves that the mesh misses, so their shares, and those of the lowest frequencies, depend on the mesh.", "Tunnelling between branches is in the conductivity, and is left out of the shares of the heat and of the medians.", "Wavevectors q are in the reciprocal axes of the conventional cell.", "The values leave out spin–orbit coupling.", "The remaining notes are on the crystal's structure and ground state.", "The gap in r²SCAN is typically 20 to 30% too narrow, by our tests."], "caution": "Some of these results are doubtful; see the notes after them.", "values": {"conductivity_W_per_m_K": 1.2, "conductivity_by_axis_W_per_m_K": {"a": 1.2, "b": 1.2, "c": 1.2}, "isotopically_pure_conductivity_W_per_m_K": 1.2, "conductivity_in_100_nm_grains_W_per_m_K": 1.1, "frequency_below_which_heat_is_carried_in_100_nm_grains_cm-1": {"50%": 56, "90%": 254}, "percent_of_heat_by_the_lowest_three_branches_in_100_nm_grains": 66, "lattice_thermal_diffusivity_mm2_per_s": 0.53, "isochoric_heat_capacity_MJ_per_m3_K": 2.31, "heat_carriers": {"median_free_path_nm": 5.3, "median_speed_km_per_s": 1.9, "median_lifetime_ps": 2.7, "percent_of_heat_capacity_that_carries_half_the_heat": 2.0}, "frequency_below_which_heat_is_carried_cm-1": {"50%": 53, "90%": 246}, "percent_of_heat_by_frequency_cm-1": {"0 to 50": 46, "50 to 100": 32, "100 to 150": 5, "150 to 200": 4, "200 to 250": 2, "250 to 300": 4, "300 to 350": 3, "over 350": 3}, "percent_of_heat_by_branch": {"1": 20, "2": 24, "3": 25, "4": 4, "5": 4, "6": 3, "7 to 36": 19}, "modes_that_carry_the_most_heat": [{"branch": 3, "at": "q = (1/9, 0, 0)", "equivalent_wavevectors": 4, "frequency_cm-1": 27, "speed_km_per_s": 3.8, "lifetime_ps": 12, "percent_of_heat": 4.2}, {"branch": 2, "at": "q = (1/9, 1/9, 0)", "equivalent_wavevectors": 4, "frequency_cm-1": 21, "speed_km_per_s": 2.5, "lifetime_ps": 25, "percent_of_heat": 3.2}, {"branch": 3, "at": "q = (1/9, 0, 1/5)", "equivalent_wavevectors": 8, "frequency_cm-1": 33, "speed_km_per_s": 3.5, "lifetime_ps": 6.1, "percent_of_heat": 3.0}, {"branch": 3, "at": "q = (0, 0, 1/5)", "equivalent_wavevectors": 2, "frequency_cm-1": 20, "speed_km_per_s": 3.5, "lifetime_ps": 16, "percent_of_heat": 1.8}, {"branch": 2, "at": "q = (1/9, 0, 0)", "equivalent_wavevectors": 4, "frequency_cm-1": 14, "speed_km_per_s": 2.0, "lifetime_ps": 16, "percent_of_heat": 1.7}, {"branch": 1, "at": "q = (1/9, 0, 1/5)", "equivalent_wavevectors": 8, "frequency_cm-1": 17, "speed_km_per_s": 1.9, "lifetime_ps": 11, "percent_of_heat": 1.6}, {"branch": 3, "at": "q = (1/9, 1/9, 1/5)", "equivalent_wavevectors": 8, "frequency_cm-1": 41, "speed_km_per_s": 3.4, "lifetime_ps": 3.9, "percent_of_heat": 1.6}, {"branch": 2, "at": "q = (1/9, 0, 1/5)", "equivalent_wavevectors": 8, "frequency_cm-1": 19, "speed_km_per_s": 2.2, "lifetime_ps": 7.9, "percent_of_heat": 1.5}], "heat_capacity_weighted_anharmonic_linewidth_percent_of_frequency": 5.1, "cubic_forces_at_classical_thermal_displacements_percent_of_harmonic": 17, "four_phonon_percent_of_heat_carrying_phonons_scattering": 12, "tunnelling_percent_of_conductivity": 21}, "structure": {"origin_choice": 2, "cell": {"a": 5.32, "c": 11.828}, "sites": [["Na", "4a", 0, 0.25, 0.125], ["I", "4b", 0, 0.25, 0.625], ["O", "16f", 0.1519, 0.0138, 0.7066]], "relaxed_in": "r²SCAN", "starting_structure": "a measured one from the Crystallography Open Database"}, "ground_state": {"method": "r²SCAN", "program": "dft", "energy_above_hull_meV_per_atom": 111, "magnetic_order": "none"}, "notes_on_the_results": {"notes": ["The conductivity would be 16% higher without four-phonon scattering, and unchanged in the relaxation-time approximation.", "Our own correction for the longest sound waves, which phono3py's mesh samples poorly, gives 8% of the conductivity.", "The grains' walls are taken to scatter every phonon. The conductivity in grains includes 0.26 W/(m K) of tunnelling, which was calculated again with the walls' scattering added to the modes' widths.", "Tunnelling isn't calculated again for the mean values without four-phonon scattering and with one isotope of each element, but is held at 0.26 W/(m K).", "By the fitted force constants, the lowest optical mode at Γ is 98 cm⁻¹, moving the atoms mostly along c, with 69% of its kinetic energy on I, 17% on O and 14% on Na; and the lowest mode of the waves that double the cell, at the zone-boundary point q = (0, 0, 1), is 46 cm⁻¹, moving the atoms mostly perpendicular to c, with 58% of its kinetic energy on I, 31% on O and 10% on Na. A mode can be low because its atoms are heavy, so these shares needn't show which atom is held most loosely.", "At 300 K its phonons are strongly damped. Heat then also shifts their frequencies, which is left out, and can change the value by a third or more.", "A separate calculation of its harmonic spectrum, by frozen waves, found no imaginary mode at its own wavevectors."]}, "run_times": {"this_property": ["Drawing of randomly displaced supercells: 2 s on 4 vCPUs (AMD EPYC).", "r²SCAN single point, 102 runs: from 10 s (36 atoms, 4 k-points) to 27 s (48 atoms, 2×2×2 k-mesh) on 4 vCPUs (AMD EPYC), summing to 32 min.", "r²SCAN single point, 20 runs: from 7 s (36 atoms, 18 k-points) to 13 s (60 atoms, 2×2×2 k-mesh) on 16 vCPUs (AMD EPYC), summing to 3.2 min.", "r²SCAN DFPT permittivity and Born charges with their ground state (12 atoms, 5×5×5 k-mesh, further k-points of its own for the field's response): 14 s on 16 vCPUs (AMD EPYC).", "phono3py and FourPhonon, phonon Boltzmann transport with three-phonon scattering and randomly sampled four-phonon processes, after a fit of force constants to given forces (12 atoms, 810 three-phonon q-points): 3.5 min on 16 vCPUs (AMD EPYC).", "Together these used 4.0 vCPU-hours."]}}